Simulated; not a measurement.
{"formula": "Ag6Au5Sb", "space_group": "C2/m", "property": "orbital make-up of the electronic states", "method": {"name": "r²SCAN, with Löwdin's projections of the states", "program": "our DFT code", "known_error": "In our tests on 61 crystals, our DFT code and VASP agreed within 0.05 eV on a centre and 1 point on a share nine times in ten, but another choice of orbitals often changes a share by 10 to 60% of itself, and typically moves a centre by 0.1 eV, or by 0.3 for an early metal's d and 0.7 for a metal's p."}, "notes": ["Our DFT code projects the states on free atoms' orbitals, made orthogonal by Löwdin's method, and our own script averages over energy, so counts and shares are approximate.", "A shell's centre is the mean energy of the middle 80% of its filled states, over all its element's atoms, and its marks are the means around their 10% and 90% points. Its count includes its share of the bonds, so a formally empty shell has one too.", "Energies are from the Fermi level, and states are counted down to −12 eV, or −17 for Sb 5s and Sb 5p. A shell may have gaps between its marks, so its centre is a mean and needn't be a level. Weight in a distant band can pull a mark far out, and the centre too.", "Densities of states are of both spins, and are converged to about 5%, except beside narrow peaks and in dips. Those at the Fermi level are averaged over about 0.1 eV, so beside a steep edge they take in its tail.", "These states are calculated without spin–orbit coupling, which would split Au 5d and Sb 5p."], "caution": "Some of these results are doubtful; see the notes after them.", "structure": {"cell": {"a": 5.119, "b": 8.829, "c": 9.713, "beta": 99.91}, "sites": [["Ag", "4i", 0.2483, 0, 0.7558], ["Ag", "8j", 0.2467, 0.1681, 0.2444], ["Au", "2a", 0, 0, 0], ["Au", "4g", 0, 0.3331, 0], ["Au", "4h", 0, 0.1668, 0.5], ["Sb", "2d", 0, 0.5, 0.5]], "relaxed_in": "r²SCAN", "starting_structure": "a calculated one from the Alexandria database"}, "values": {"filled_shells": {"Ag 4d": {"electrons_per_atom": 9.9, "centre_eV": -4.79, "lower_mark_eV": -6.2, "upper_mark_eV": -3.3}, "Au 5d": {"electrons_per_atom": 9.8, "centre_eV": -4.42, "lower_mark_eV": -6.2, "upper_mark_eV": -2.7}, "Sb 5s": {"electrons_per_atom": 1.8, "centre_eV": -9.54, "lower_mark_eV": -11.4, "upper_mark_eV": -2.1}, "Sb 5p": {"electrons_per_atom": 3.6, "centre_eV": -4.22, "lower_mark_eV": -7.3, "upper_mark_eV": -0.7}}, "states_at_the_fermi_level_per_eV_per_atom": 0.3, "mean_states_per_eV_per_atom_in_ranges_from_the_fermi_level": {"−1.5 to 0 eV": 0.28, "−0.3 to 0 eV": 0.3, "0 to 0.3 eV": 0.27, "0 to 1.5 eV": 0.27}, "shares_at_the_fermi_level_percent": {"Sb 5p": 18, "Au 5d": 13, "Ag 4d": 7, "Sb 5s": 2, "the rest": 61}, "states_at_the_fermi_level_per_eV_per_atom_of_its_element": {"Ag 4d": 0.041, "Au 5d": 0.092, "Sb 5s": 0.076, "Sb 5p": 0.64}}, "ground_state": {"method": "r²SCAN", "program": "our DFT code", "energy_above_hull_meV_per_atom": 64, "magnetic_order": "none"}, "notes_on_the_results": {"notes": ["Within 1.5 eV of the Fermi level the density of states, per eV and atom and averaged over about 0.1 eV, is highest (0.32) at +1.30 eV. Within 1.5 eV of the Fermi level it is lowest (0.24) at +1.00 eV.", "The rest of the states lies in shells that aren't named, such as most elements' outer s, or in no orbital, as between the atoms. At the Fermi level it is so large that the named shells are a poor description. Most metals' empty p shells aren't projected on, so their neighbours' counts and shares take in part of that weight."]}, "run_times": {"this_property": ["Our DFT code, r²SCAN single point with density of states (12 atoms, 256 k-points, 1,575-point k-mesh for the density of states): 80 s on 16 vCPUs (Intel Xeon)."]}}